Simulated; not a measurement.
{"formula": "SrAu3In6", "space_group": "P2_1/m", "property": "Bader charges", "method": {"name": "r²SCAN, with Bader's analysis of the density", "program": "our DFT code", "known_error": "In our tests on over 100 crystals, our DFT code's and VASP's mean charges of an element differed by 0.01 e in the median, and by about 0.3 e at most, in perchlorates, where our DFT code's match a calculation with all the electrons."}, "notes": ["Sites are numbered by element in the order of the structure's list, and are given only where an element's atoms differ by 0.05 e or more.", "A Bader charge is not an oxidation state: in a salt it's usually smaller, and in an alloy it also counts how the atoms share the space.", "Our own script averages the atoms' charges, and gives any maximum of the density on a bond between two like atoms of a non-metal or metalloid to those atoms.", "Electrons between the atoms, as in an electride, count as an atom's unless the density has a maximum there.", "The values leave out spin–orbit coupling."], "values": {"mean_charges_e": {"Sr": 1.37, "Au": -1.15, "In": 0.35}, "charges_of_unlike_sites_e": {"Au1": -1.23, "Au2": -1.1, "Au3": -1.11, "In1": 0.31, "In2": 0.57, "In3": 0.32, "In4": 0.26, "In5": 0.47, "In6": 0.14}, "mean_basin_volumes_Å3": {"Sr": 19.1, "Au": 27.5, "In": 23.6}}, "structure": {"cell": {"a": 10.086, "b": 4.62, "c": 10.441, "beta": 90.1}, "sites": [["Sr", "2e", 0.1004, 0.25, 0.2505], ["Au", "2e", 0.1244, 0.25, 0.6464], ["Au", "2e", 0.4799, 0.25, 0.319], ["Au", "2e", 0.7987, 0.25, 0.9669], ["In", "2e", 0.095, 0.25, 0.9159], ["In", "2e", 0.3919, 0.25, 0.5736], ["In", "2e", 0.4066, 0.25, 0.0514], ["In", "2e", 0.6624, 0.25, 0.7259], ["In", "2e", 0.7398, 0.25, 0.2343], ["In", "2e", 0.8757, 0.25, 0.5113]], "relaxed_in": "r²SCAN", "starting_structure": "a calculated one from the Alexandria database"}, "ground_state": {"method": "r²SCAN", "program": "our DFT code", "energy_above_hull_meV_per_atom": 51, "magnetic_order": "none"}, "run_times": {"this_property": ["Our DFT code, r²SCAN single point with Bader charges (20 atoms, 192 k-points): 46 s on 16 vCPUs (Intel Xeon)."]}}